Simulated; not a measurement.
{"material": "amorphous Si₀.₉B₀.₁O₁.₄₂N₀.₃₅ on GaN", "family": "amorphous insulators on GaN and silicon carbide", "design": {"channel": "GaN", "host": "Si", "guest": "B", "share": 0.1, "nitrogen": 0.2}, "what": "one periodic stack of amorphous Si₀.₉B₀.₁O₁.₄₂N₀.₃₅ and GaN(0001), with two interfaces", "formula": "Ga120B5H18N139O76Si44", "method": "Quenched from the melt with the learned potential PET-MAD, and partly relaxed in r²SCAN with the channel's inner planes held. The barriers use this stack's line-up, HSE06 edges for the channel, and dielectric-dependent PBE0 edges for the vibrating glass. The channel is two mirrored halves, whose backs are capped with hydrogen and face each other across a gap.", "check_against_measurements": {"summary": "Barriers for holes were compared with 18 photoemission values from three groups, mostly of simple oxides on GaN. A change of insulator within one group's values was 0.63 eV off, against 1.03 eV for predicting no change, but among the metal oxides alone it was hardly better than predicting no change. Barriers for electrons failed the same check (1.6 eV off, no better than no change), and oxynitrides, the interface's own dipole and the other properties are unchecked.", "properties": {"barrier for holes": {"bar": "missed, with an error in a change of 0.63 eV, where 0.5 was allowed and predicting no change gives 1.03", "least_change_taken_as_resolved": "0.65 eV"}}, "failed": {"barrier for electrons": "an error in a change of 1.63 eV, against a bar of 0.50 and 1.60 for predicting no change"}}, "known_limit": "Against 12 measured cases on GaN and SiC, ten of this method's conduction edges were within about 0.8 eV, as often high as low. MgO's was about 3 eV too low, and that of an oxide of Al and Ti 1.5 eV too high. So a change in the barrier for electrons between insulators was no better than predicting none.", "caveats": ["By our own rule, a cell is partly crystallised if its cations' strongest Bragg peak is over half a perfect crystal's. Glassy ones have 0.15 to 0.4 of it, and some lie between.", "The hybrid's gaps of these glasses can miss those of real films by about 2 eV either way. Silica's is 9.9 eV against a measured 8.9 (Afanas'ev and Stesmans, 2000), and MgO's barriers on GaN are 2.3 eV for holes and 0.1 for electrons, against a measured 1.2 and 2.8 (Supardan and colleagues, 2019)."], "against_photoemission": "This very pair wasn't compared. In the check's SiO₂ on GaN, the barrier for holes is within 0.1 eV of the median of 2 series of measurements (whose values span 1.2 eV). Nitrogen moves the valence edge, and this design may miss by another amount.", "quench_ps": 13.8, "partly_crystallised": false, "strongest_bragg_peak_of_the_cations": 0.19, "barriers_ev": {"electrons": null, "holes": null}, "r2scan_gap_at_one_k_point_ev": 0.029, "largest_force_left_ev_angstrom": 0.101, "structure_from_learned_potential": {"lattice_angstrom": [[9.567, 5.524, 0.0], [-9.567, 5.524, 0.0], [0.0, 0.0, 49.465]], "sites_fractional": [["Ga", 0.0052, 0.5043, 0.5689], ["Ga", 0.1674, 0.8287, 0.5666], ["Ga", 0.9965, 0.9898, 0.5676], ["Ga", 0.1628, 0.3287, 0.5648], ["Ga", 0.331, 0.6627, 0.5643], ["Ga", 0.3303, 0.1655, 0.5667], ["Ga", 0.494, 0.4888, 0.5682], ["Ga", 0.6609, 0.8179, 0.571], ["Ga", 0.4978, 0.997, 0.5601], ["Ga", 0.6689, 0.3302, 0.5672], ["Ga", 0.8317, 0.6592, 0.5678], ["Ga", 0.8318, 0.1612, 0.5613], ["N", 0.167, 0.6638, 0.5527], ["N", 0.332, 1.0, 0.5542], ["N", 0.1592, 0.1595, 0.5538], ["N", 0.3299, 0.4955, 0.5532], ["N", 0.5017, 0.8306, 0.5548], ["N", 0.501, 0.3282, 0.5545], ["N", 0.6635, 0.658, 0.5552], ["N", 0.8253, 0.9899, 0.5558], ["N", 0.6663, 0.1619, 0.5526], ["N", 0.8364, 0.4939, 0.5544], ["N", 0.9995, 0.8254, 0.5543], ["N", 0.9965, 0.3317, 0.5546], ["Ga", 0.166, 0.666, 0.5139], ["Ga", 0.3312, 0.0001, 0.5138], ["Ga", 0.1652, 0.1652, 0.5143], ["Ga", 0.3337, 0.4994, 0.5139], ["Ga", 0.5012, 0.8316, 0.514], ["Ga", 0.5005, 0.3335, 0.5148], ["Ga", 0.6665, 0.6652, 0.5154], ["Ga", 0.832, 0.9966, 0.5147], ["Ga", 0.6671, 0.168, 0.5128], ["Ga", 0.8343, 0.4997, 0.515], ["Ga", 0.9994, 0.8315, 0.5148], ["Ga", 0.0009, 0.3354, 0.514], ["N", 0.0, 0.5, 0.5018], ["N", 0.1667, 0.8333, 0.5018], ["N", 0.0, 0.0, 0.5018], ["N", 0.1667, 0.3333, 0.5018], ["N", 0.3333, 0.6667, 0.5018], ["N", 0.3333, 0.1667, 0.5018], ["N", 0.5, 0.5, 0.5018], ["N", 0.6667, 0.8333, 0.5018], ["N", 0.5, 0.0, 0.5018], ["N", 0.6667, 0.3333, 0.5018], ["N", 0.8333, 0.6667, 0.5018], ["N", 0.8333, 0.1667, 0.5018], ["Ga", 0.0, 0.5, 0.4622], ["Ga", 0.1667, 0.8333, 0.4622], ["Ga", 0.0, 0.0, 0.4622], ["Ga", 0.1667, 0.3333, 0.4622], ["Ga", 0.3333, 0.6667, 0.4622], ["Ga", 0.3333, 0.1667, 0.4622], ["Ga", 0.5, 0.5, 0.4622], ["Ga", 0.6667, 0.8333, 0.4622], ["Ga", 0.5, 0.0, 0.4622], ["Ga", 0.6667, 0.3333, 0.4622], ["Ga", 0.8333, 0.6667, 0.4622], ["Ga", 0.8333, 0.1667, 0.4622], ["N", 0.1667, 0.6667, 0.4493], ["N", 0.3333, 1.0, 0.4493], ["N", 0.1667, 0.1667, 0.4493], ["N", 0.3333, 0.5, 0.4493], ["N", 0.5, 0.8333, 0.4493], ["N", 0.5, 0.3333, 0.4493], ["N", 0.6667, 0.6667, 0.4493], ["N", 0.8333, 1.0, 0.4493], ["N", 0.6667, 0.1667, 0.4493], ["N", 0.8333, 0.5, 0.4493], ["N", 0.0, 0.8333, 0.4493], ["N", 1.0, 0.3333, 0.4493], ["Ga", 0.1667, 0.6667, 0.4097], ["Ga", 0.3333, 1.0, 0.4097], ["Ga", 0.1667, 0.1667, 0.4097], ["Ga", 0.3333, 0.5, 0.4097], ["Ga", 0.5, 0.8333, 0.4097], ["Ga", 0.5, 0.3333, 0.4097], ["Ga", 0.6667, 0.6667, 0.4097], ["Ga", 0.8333, 1.0, 0.4097], ["Ga", 0.6667, 0.1667, 0.4097], ["Ga", 0.8333, 0.5, 0.4097], ["Ga", 0.0, 0.8333, 0.4097], ["Ga", 1.0, 0.3333, 0.4097], ["N", 0.0, 0.5, 0.3968], ["N", 0.1667, 0.8333, 0.3968], ["N", 0.0, 0.0, 0.3968], ["N", 0.1667, 0.3333, 0.3968], ["N", 0.3333, 0.6667, 0.3968], ["N", 0.3333, 0.1667, 0.3968], ["N", 0.5, 0.5, 0.3968], ["N", 0.6667, 0.8333, 0.3968], ["N", 0.5, 0.0, 0.3968], ["N", 0.6667, 0.3333, 0.3968], ["N", 0.8333, 0.6667, 0.3968], ["N", 0.8333, 0.1667, 0.3968], ["Ga", 0.0, 0.5, 0.3572], ["Ga", 0.1667, 0.8333, 0.3572], ["Ga", 0.0, 0.0, 0.3572], ["Ga", 0.1667, 0.3333, 0.3572], ["Ga", 0.3333, 0.6667, 0.3572], ["Ga", 0.3333, 0.1667, 0.3572], ["Ga", 0.5, 0.5, 0.3572], ["Ga", 0.6667, 0.8333, 0.3572], ["Ga", 0.5, 0.0, 0.3572], ["Ga", 0.6667, 0.3333, 0.3572], ["Ga", 0.8333, 0.6667, 0.3572], ["Ga", 0.8333, 0.1667, 0.3572], ["N", 0.1667, 0.6667, 0.3443], ["N", 0.3333, 1.0, 0.3443], ["N", 0.1667, 0.1667, 0.3443], ["N", 0.3333, 0.5, 0.3443], ["N", 0.5, 0.8333, 0.3443], ["N", 0.5, 0.3333, 0.3443], ["N", 0.6667, 0.6667, 0.3443], ["N", 0.8333, 1.0, 0.3443], ["N", 0.6667, 0.1667, 0.3443], ["N", 0.8333, 0.5, 0.3443], ["N", 0.0, 0.8333, 0.3443], ["N", 1.0, 0.3333, 0.3443], ["H", 0.3333, 1.0, 0.3236], ["H", 0.1667, 0.1667, 0.3236], ["H", 0.3333, 0.5, 0.3236], ["H", 0.5, 0.8333, 0.3236], ["H", 0.6667, 0.6667, 0.3236], ["H", 0.6667, 0.1667, 0.3236], ["H", 0.8333, 0.5, 0.3236], ["H", 0.0, 0.8333, 0.3236], ["H", 1.0, 0.3333, 0.3236], ["Ga", 0.9997, 0.4998, 0.0011], ["Ga", 0.1619, 0.8311, 0.9968], ["Ga", 0.9973, 0.0061, 0.0012], ["Ga", 0.1765, 0.3432, 0.9983], ["Ga", 0.3358, 0.668, 0.0057], ["Ga", 0.3273, 0.1619, 0.0022], ["Ga", 0.5048, 0.5045, 0.0003], ["Ga", 0.6733, 0.8376, 0.0005], ["Ga", 0.5058, 0.9967, 0.9996], ["Ga", 0.665, 0.3318, 0.9991], ["Ga", 0.8337, 0.6664, 0.004], ["Ga", 0.8383, 0.1721, 0.0012], ["N", 0.1686, 0.6705, 0.0123], ["N", 0.3332, 0.9962, 0.0102], ["N", 0.1678, 0.1724, 0.0125], ["N", 0.34, 0.5043, 0.014], ["N", 0.5044, 0.8315, 0.014], ["N", 0.4962, 0.3313, 0.0114], ["N", 0.6694, 0.671, 0.0141], ["N", 0.8301, 0.0028, 0.0145], ["N", 0.6653, 0.1655, 0.0131], ["N", 0.8305, 0.4979, 0.0144], ["N", 0.0022, 0.8387, 0.0127], ["N", 0.0102, 0.3386, 0.0132], ["Ga", 0.1655, 0.6672, 0.0529], ["Ga", 0.3333, 0.9986, 0.052], ["Ga", 0.1665, 0.1681, 0.0527], ["Ga", 0.3338, 0.4991, 0.0535], ["Ga", 0.502, 0.8342, 0.0536], ["Ga", 0.5007, 0.3336, 0.0523], ["Ga", 0.6668, 0.6677, 0.0533], ["Ga", 0.8325, 0.0004, 0.0534], ["Ga", 0.6668, 0.1668, 0.0524], ["Ga", 0.8325, 0.4988, 0.0533], ["Ga", 0.001, 0.8347, 0.0526], ["Ga", 0.0018, 0.3339, 0.0526], ["N", 0.0, 0.5, 0.0654], ["N", 0.1667, 0.8333, 0.0654], ["N", 0.0, 0.0, 0.0654], ["N", 0.1667, 0.3333, 0.0654], ["N", 0.3333, 0.6667, 0.0654], ["N", 0.3333, 0.1667, 0.0654], ["N", 0.5, 0.5, 0.0654], ["N", 0.6667, 0.8333, 0.0654], ["N", 0.5, 0.0, 0.0654], ["N", 0.6667, 0.3333, 0.0654], ["N", 0.8333, 0.6667, 0.0654], ["N", 0.8333, 0.1667, 0.0654], ["Ga", 0.0, 0.5, 0.105], ["Ga", 0.1667, 0.8333, 0.105], ["Ga", 0.0, 0.0, 0.105], ["Ga", 0.1667, 0.3333, 0.105], ["Ga", 0.3333, 0.6667, 0.105], ["Ga", 0.3333, 0.1667, 0.105], ["Ga", 0.5, 0.5, 0.105], ["Ga", 0.6667, 0.8333, 0.105], ["Ga", 0.5, 0.0, 0.105], ["Ga", 0.6667, 0.3333, 0.105], ["Ga", 0.8333, 0.6667, 0.105], ["Ga", 0.8333, 0.1667, 0.105], ["N", 0.1667, 0.6667, 0.118], ["N", 0.3333, 1.0, 0.118], ["N", 0.1667, 0.1667, 0.118], ["N", 0.3333, 0.5, 0.118], ["N", 0.5, 0.8333, 0.118], ["N", 0.5, 0.3333, 0.118], ["N", 0.6667, 0.6667, 0.118], ["N", 0.8333, 1.0, 0.118], ["N", 0.6667, 0.1667, 0.118], ["N", 0.8333, 0.5, 0.118], ["N", 0.0, 0.8333, 0.118], ["N", 1.0, 0.3333, 0.118], ["Ga", 0.1667, 0.6667, 0.1575], ["Ga", 0.3333, 1.0, 0.1575], ["Ga", 0.1667, 0.1667, 0.1575], ["Ga", 0.3333, 0.5, 0.1575], ["Ga", 0.5, 0.8333, 0.1575], ["Ga", 0.5, 0.3333, 0.1575], ["Ga", 0.6667, 0.6667, 0.1575], ["Ga", 0.8333, 1.0, 0.1575], ["Ga", 0.6667, 0.1667, 0.1575], ["Ga", 0.8333, 0.5, 0.1575], ["Ga", 0.0, 0.8333, 0.1575], ["Ga", 1.0, 0.3333, 0.1575], ["N", 0.0, 0.5, 0.1705], ["N", 0.1667, 0.8333, 0.1705], ["N", 0.0, 0.0, 0.1705], ["N", 0.1667, 0.3333, 0.1705], ["N", 0.3333, 0.6667, 0.1705], ["N", 0.3333, 0.1667, 0.1705], ["N", 0.5, 0.5, 0.1705], ["N", 0.6667, 0.8333, 0.1705], ["N", 0.5, 0.0, 0.1705], ["N", 0.6667, 0.3333, 0.1705], ["N", 0.8333, 0.6667, 0.1705], ["N", 0.8333, 0.1667, 0.1705], ["Ga", 0.0, 0.5, 0.21], ["Ga", 0.1667, 0.8333, 0.21], ["Ga", 0.0, 0.0, 0.21], ["Ga", 0.1667, 0.3333, 0.21], ["Ga", 0.3333, 0.6667, 0.21], ["Ga", 0.3333, 0.1667, 0.21], ["Ga", 0.5, 0.5, 0.21], ["Ga", 0.6667, 0.8333, 0.21], ["Ga", 0.5, 0.0, 0.21], ["Ga", 0.6667, 0.3333, 0.21], ["Ga", 0.8333, 0.6667, 0.21], ["Ga", 0.8333, 0.1667, 0.21], ["N", 0.1667, 0.6667, 0.223], ["N", 0.3333, 1.0, 0.223], ["N", 0.1667, 0.1667, 0.223], ["N", 0.3333, 0.5, 0.223], ["N", 0.5, 0.8333, 0.223], ["N", 0.5, 0.3333, 0.223], ["N", 0.6667, 0.6667, 0.223], ["N", 0.8333, 1.0, 0.223], ["N", 0.6667, 0.1667, 0.223], ["N", 0.8333, 0.5, 0.223], ["N", 0.0, 0.8333, 0.223], ["N", 1.0, 0.3333, 0.223], ["H", 0.3333, 1.0, 0.2436], ["H", 0.1667, 0.1667, 0.2436], ["H", 0.3333, 0.5, 0.2436], ["H", 0.5, 0.8333, 0.2436], ["H", 0.6667, 0.6667, 0.2436], ["H", 0.6667, 0.1667, 0.2436], ["H", 0.8333, 0.5, 0.2436], ["H", 0.0, 0.8333, 0.2436], ["H", 1.0, 0.3333, 0.2436], ["O", 0.161, 0.5366, 0.719], ["B", 0.7335, 0.6134, 0.7584], ["Si", 0.1499, 0.3283, 0.8994], ["O", 0.5118, 0.9383, 0.9649], ["Si", 0.1146, 0.9228, 0.9395], ["Si", 0.8198, 0.4569, 0.9025], ["Si", 0.3658, 0.3313, 0.8632], ["O", 0.6407, 0.8336, 0.7568], ["N", 0.5222, 0.4866, 0.8682], ["N", 0.2573, 0.2804, 0.651], ["N", 0.6831, 0.3271, 0.9614], ["N", 0.1084, 0.7941, 0.9589], ["Si", 0.0643, 0.5139, 0.7447], ["O", 0.3005, 0.4543, 0.693], ["O", 0.987, 0.119, 0.6777], ["O", 0.6757, 0.5682, 0.6959], ["Si", 0.8252, 0.5796, 0.6335], ["O", 0.2335, 0.858, 0.6932], ["Si", 0.872, 0.7387, 0.9061], ["O", 0.2958, 0.1739, 0.6026], ["O", 0.8486, 0.995, 0.7929], ["Si", 0.9747, 0.1521, 0.7994], ["Si", 0.825, 0.2494, 0.7648], ["Si", 0.4536, 0.6165, 0.6166], ["N", 0.7345, 0.5786, 0.8339], ["O", 0.8594, 0.4892, 0.8706], ["Si", 0.7467, 0.2773, 0.6274], ["Si", 0.2733, 0.4366, 0.6615], ["Si", 0.8178, 0.7135, 0.6858], ["Si", 0.1571, 0.7236, 0.8166], ["O", 0.2285, 0.0179, 0.8549], ["N", 0.0651, 0.5285, 0.6066], ["O", 0.1769, 0.2244, 0.9189], ["O", 0.4249, 0.9981, 0.8802], ["O", 0.0135, 0.6764, 0.8325], ["O", 0.0506, 0.1995, 0.8293], ["Si", 0.8797, 0.6232, 0.8519], ["O", 0.8619, 0.7334, 0.7595], ["O", 0.4283, 0.4805, 0.9182], ["O", 0.3761, 0.7246, 0.6932], ["O", 0.9016, 0.7479, 0.8739], ["O", 0.701, 0.1059, 0.8852], ["Si", 0.2059, 0.2734, 0.8142], ["Si", 0.3122, 0.0516, 0.8832], ["O", 0.0213, 0.6307, 0.7438], ["O", 0.7024, 0.0158, 0.6774], ["N", 0.1444, 0.9139, 0.7422], ["N", 0.6906, 0.8311, 0.9566], ["O", 0.4681, 0.9513, 0.6644], ["Si", 0.2052, 0.6873, 0.6171], ["O", 0.9918, 0.2511, 0.8884], ["N", 0.4259, 0.4592, 0.6048], ["Si", 0.5698, 0.5068, 0.903], ["Si", 0.8287, 0.9856, 0.6716], ["B", 0.6092, 0.0398, 0.6637], ["O", 0.4196, 0.6705, 0.7852], ["O", 0.8028, 0.4287, 0.6419], ["O", 0.655, 0.2657, 0.6015], ["O", 0.9598, 0.0435, 0.9673], ["O", 0.1962, 0.6027, 0.8183], ["Si", 0.6309, 0.4407, 0.7167], ["Si", 0.5513, 0.1023, 0.7878], ["O", 0.8324, 0.9556, 0.6394], ["Si", 0.3281, 0.8147, 0.675], ["O", 0.8239, 0.6619, 0.9645], ["Si", 0.718, 0.9737, 0.7738], ["N", 0.9216, 0.6205, 0.9177], ["O", 0.0728, 0.012, 0.6407], ["N", 0.8633, 0.7004, 0.6547], ["O", 0.2865, 0.8587, 0.83], ["B", 0.6272, 0.5351, 0.8494], ["O", 0.6252, 0.2932, 0.707], ["O", 0.7926, 0.8468, 0.6888], ["O", 0.7241, 0.5033, 0.7437], ["O", 0.3979, 0.0907, 0.7174], ["O", 0.2437, 0.36, 0.8727], ["O", 0.6809, 0.2436, 0.775], ["O", 0.1955, 0.4676, 0.9176], ["Si", 0.263, 0.556, 0.7946], ["O", 0.2371, 0.7229, 0.6488], ["O", 0.597, 0.7444, 0.6055], ["O", 0.1287, 0.1964, 0.7854], ["O", 0.1259, 0.4242, 0.6505], ["N", 0.9703, 0.5019, 0.9637], ["O", 0.8862, 0.2633, 0.6187], ["O", 0.5322, 0.8827, 0.9146], ["Si", 0.8632, 0.9651, 0.9424], ["O", 0.9163, 0.2574, 0.7915], ["Si", 0.3241, 0.5044, 0.939], ["O", 0.2574, 0.3979, 0.9641], ["O", 0.3383, 0.6658, 0.6039], ["O", 0.4029, 0.5786, 0.6478], ["Si", 0.1275, 0.1197, 0.6661], ["O", 0.9349, 0.9209, 0.601], ["O", 0.2063, 0.8155, 0.6019], ["O", 0.4284, 0.6076, 0.7349], ["N", 0.2319, 0.0125, 0.9136], ["O", 0.1589, 0.7692, 0.7849], ["O", 0.8326, 0.0604, 0.9223], ["O", 0.5454, 0.1268, 0.9237], ["B", 0.4858, 0.2294, 0.7156], ["Si", 0.9645, 0.6389, 0.9509], ["Si", 0.0518, 0.3825, 0.6211], ["O", 0.1429, 0.3143, 0.6044], ["O", 0.1833, 0.0666, 0.6912], ["Si", 0.5504, 0.0257, 0.9008], ["O", 0.4261, 0.2628, 0.9424], ["O", 0.779, 0.0982, 0.7514], ["O", 0.3263, 0.2688, 0.8327], ["O", 0.4607, 0.3369, 0.7227], ["Si", 0.8431, 0.187, 0.9035], ["N", 0.9491, 0.8846, 0.9268], ["O", 0.6073, 0.9935, 0.7928], ["Si", 0.5769, 0.2786, 0.9345], ["O", 0.1553, 0.5093, 0.7698], ["O", 0.3999, 0.6701, 0.9494], ["N", 0.6432, 0.4025, 0.9091], ["O", 0.2847, 0.4367, 0.8078], ["O", 0.802, 0.5922, 0.6025], ["O", 0.6544, 0.1548, 0.6478], ["N", 0.4361, 0.1158, 0.8081], ["Si", 0.2697, 0.1643, 0.9317], ["Si", 0.2847, 0.0034, 0.8254], ["Si", 0.2923, 0.3013, 0.6167], ["Si", 0.3198, 0.5848, 0.7112], ["Si", 0.5296, 0.833, 0.9457], ["O", 0.1954, 0.0674, 0.9592], ["O", 0.6117, 0.5981, 0.769], ["O", 0.3845, 0.224, 0.8831], ["Si", 0.2128, 0.9313, 0.7746], ["O", 0.5521, 0.546, 0.9643], ["O", 0.8561, 0.2159, 0.9655], ["N", 0.6964, 0.6676, 0.915], ["Si", 0.234, 0.9823, 0.7111], ["N", 0.8444, 0.3304, 0.9179], ["O", 0.9401, 0.7467, 0.7079], ["O", 0.9172, 0.3689, 0.7437], ["B", 0.9458, 0.9586, 0.6272], ["Si", 0.6871, 0.6695, 0.9502], ["Si", 0.988, 0.7536, 0.7387], ["O", 0.1675, 0.9837, 0.8025], ["Si", 0.5226, 0.6736, 0.7616], ["Si", 0.8409, 0.3405, 0.9528], ["N", 0.3893, 0.0473, 0.7759]]}, "structure_after_r2scan": {"lattice_angstrom": [[9.567, 5.524, 0.0], [-9.567, 5.524, 0.0], [0.0, 0.0, 49.465]], "sites_fractional": [["Ga", 0.0062, 0.5062, 0.5696], ["Ga", 0.1692, 0.8322, 0.5669], ["Ga", 0.9981, 0.992, 0.5675], ["Ga", 0.1621, 0.3289, 0.5655], ["Ga", 0.333, 0.665, 0.5645], ["Ga", 0.3313, 0.1648, 0.5669], ["Ga", 0.4952, 0.491, 0.5682], ["Ga", 0.6589, 0.8207, 0.5701], ["Ga", 0.5006, 0.9981, 0.5694], ["Ga", 0.6713, 0.331, 0.5665], ["Ga", 0.833, 0.6615, 0.5675], ["Ga", 0.8273, 0.1608, 0.5624], ["N", 0.1676, 0.665, 0.5531], ["N", 0.3336, 0.0008, 0.5546], ["N", 0.1607, 0.1622, 0.5539], ["N", 0.3289, 0.4953, 0.5535], ["N", 0.501, 0.8304, 0.5543], ["N", 0.5022, 0.3302, 0.5547], ["N", 0.6642, 0.6591, 0.5551], ["N", 0.827, 0.9914, 0.5559], ["N", 0.6639, 0.1621, 0.5527], ["N", 0.8387, 0.4976, 0.5542], ["N", 0.9999, 0.8272, 0.5542], ["N", 0.9958, 0.3317, 0.5554], ["Ga", 0.1663, 0.6665, 0.5143], ["Ga", 0.3338, 0.0002, 0.5151], ["Ga", 0.1659, 0.1656, 0.5146], ["Ga", 0.3335, 0.4999, 0.5143], ["Ga", 0.501, 0.8341, 0.515], ["Ga", 0.5005, 0.3334, 0.5151], ["Ga", 0.6663, 0.6657, 0.5155], ["Ga", 0.832, 0.997, 0.515], ["Ga", 0.6647, 0.1658, 0.5138], ["Ga", 0.8347, 0.5, 0.5151], ["Ga", 0.0001, 0.8318, 0.5149], ["Ga", 0.0002, 0.335, 0.5146], ["N", 0.0, 0.5, 0.5018], ["N", 0.1667, 0.8333, 0.5018], ["N", 0.0, 0.0, 0.5018], ["N", 0.1667, 0.3333, 0.5018], ["N", 0.3333, 0.6667, 0.5018], ["N", 0.3333, 0.1667, 0.5018], ["N", 0.5, 0.5, 0.5018], ["N", 0.6667, 0.8333, 0.5018], ["N", 0.5, 0.0, 0.5018], ["N", 0.6667, 0.3333, 0.5018], ["N", 0.8333, 0.6667, 0.5018], ["N", 0.8333, 0.1667, 0.5018], ["Ga", 0.0, 0.5, 0.4622], ["Ga", 0.1667, 0.8333, 0.4622], ["Ga", 0.0, 0.0, 0.4622], ["Ga", 0.1667, 0.3333, 0.4622], ["Ga", 0.3333, 0.6667, 0.4622], ["Ga", 0.3333, 0.1667, 0.4622], ["Ga", 0.5, 0.5, 0.4622], ["Ga", 0.6667, 0.8333, 0.4622], ["Ga", 0.5, 0.0, 0.4622], ["Ga", 0.6667, 0.3333, 0.4622], ["Ga", 0.8333, 0.6667, 0.4622], ["Ga", 0.8333, 0.1667, 0.4622], ["N", 0.1667, 0.6667, 0.4493], ["N", 0.3333, 1.0, 0.4493], ["N", 0.1667, 0.1667, 0.4493], ["N", 0.3333, 0.5, 0.4493], ["N", 0.5, 0.8333, 0.4493], ["N", 0.5, 0.3333, 0.4493], ["N", 0.6667, 0.6667, 0.4493], ["N", 0.8333, 1.0, 0.4493], ["N", 0.6667, 0.1667, 0.4493], ["N", 0.8333, 0.5, 0.4493], ["N", 0.0, 0.8333, 0.4493], ["N", 1.0, 0.3333, 0.4493], ["Ga", 0.1667, 0.6667, 0.4097], ["Ga", 0.3333, 1.0, 0.4097], ["Ga", 0.1667, 0.1667, 0.4097], ["Ga", 0.3333, 0.5, 0.4097], ["Ga", 0.5, 0.8333, 0.4097], ["Ga", 0.5, 0.3333, 0.4097], ["Ga", 0.6667, 0.6667, 0.4097], ["Ga", 0.8333, 1.0, 0.4097], ["Ga", 0.6667, 0.1667, 0.4097], ["Ga", 0.8333, 0.5, 0.4097], ["Ga", 0.0, 0.8333, 0.4097], ["Ga", 1.0, 0.3333, 0.4097], ["N", 0.0, 0.5, 0.3968], ["N", 0.1667, 0.8333, 0.3968], ["N", 0.0, 0.0, 0.3968], ["N", 0.1667, 0.3333, 0.3968], ["N", 0.3333, 0.6667, 0.3968], ["N", 0.3333, 0.1667, 0.3968], ["N", 0.5, 0.5, 0.3968], ["N", 0.6667, 0.8333, 0.3968], ["N", 0.5, 0.0, 0.3968], ["N", 0.6667, 0.3333, 0.3968], ["N", 0.8333, 0.6667, 0.3968], ["N", 0.8333, 0.1667, 0.3968], ["Ga", 0.0, 0.5, 0.3572], ["Ga", 0.1667, 0.8333, 0.3572], ["Ga", 0.0, 0.0, 0.3572], ["Ga", 0.1667, 0.3333, 0.3572], ["Ga", 0.3333, 0.6667, 0.3572], ["Ga", 0.3333, 0.1667, 0.3572], ["Ga", 0.5, 0.5, 0.3572], ["Ga", 0.6667, 0.8333, 0.3572], ["Ga", 0.5, 0.0, 0.3572], ["Ga", 0.6667, 0.3333, 0.3572], ["Ga", 0.8333, 0.6667, 0.3572], ["Ga", 0.8333, 0.1667, 0.3572], ["N", 0.1667, 0.6667, 0.3443], ["N", 0.3333, 1.0, 0.3443], ["N", 0.1667, 0.1667, 0.3443], ["N", 0.3333, 0.5, 0.3443], ["N", 0.5, 0.8333, 0.3443], ["N", 0.5, 0.3333, 0.3443], ["N", 0.6667, 0.6667, 0.3443], ["N", 0.8333, 1.0, 0.3443], ["N", 0.6667, 0.1667, 0.3443], ["N", 0.8333, 0.5, 0.3443], ["N", 0.0, 0.8333, 0.3443], ["N", 1.0, 0.3333, 0.3443], ["H", 0.3333, 1.0, 0.3236], ["H", 0.1667, 0.1667, 0.3236], ["H", 0.3333, 0.5, 0.3236], ["H", 0.5, 0.8333, 0.3236], ["H", 0.6667, 0.6667, 0.3236], ["H", 0.6667, 0.1667, 0.3236], ["H", 0.8333, 0.5, 0.3236], ["H", 0.0, 0.8333, 0.3236], ["H", 1.0, 0.3333, 0.3236], ["Ga", 0.9997, 0.5023, 0.0007], ["Ga", 0.1623, 0.8337, 0.9966], ["Ga", 0.9974, 0.0087, 0.0011], ["Ga", 0.1772, 0.346, 0.998], ["Ga", 0.336, 0.6699, 0.0039], ["Ga", 0.3277, 0.165, 0.0008], ["Ga", 0.5051, 0.5069, 0.0001], ["Ga", 0.673, 0.8398, 0.0003], ["Ga", 0.5054, 0.9986, 0.9994], ["Ga", 0.6643, 0.3335, 0.9989], ["Ga", 0.8336, 0.6683, 0.0037], ["Ga", 0.8385, 0.1745, 0.0008], ["N", 0.1686, 0.6726, 0.012], ["N", 0.3333, 0.9988, 0.0099], ["N", 0.168, 0.1746, 0.0122], ["N", 0.3407, 0.5066, 0.0138], ["N", 0.5042, 0.8332, 0.0137], ["N", 0.4963, 0.3337, 0.0114], ["N", 0.6699, 0.6735, 0.014], ["N", 0.83, 0.0052, 0.0144], ["N", 0.6654, 0.1674, 0.013], ["N", 0.8302, 0.4997, 0.0143], ["N", 0.002, 0.8408, 0.0126], ["N", 0.0103, 0.341, 0.0129], ["Ga", 0.1659, 0.6675, 0.0526], ["Ga", 0.3332, 0.9991, 0.0517], ["Ga", 0.1667, 0.1685, 0.0524], ["Ga", 0.3339, 0.4997, 0.0532], ["Ga", 0.5016, 0.8339, 0.0533], ["Ga", 0.5004, 0.3336, 0.0521], ["Ga", 0.6667, 0.6679, 0.0533], ["Ga", 0.8322, 0.0006, 0.0532], ["Ga", 0.6666, 0.1668, 0.0523], ["Ga", 0.8324, 0.499, 0.0531], ["Ga", 0.0011, 0.835, 0.0525], ["Ga", 0.0019, 0.3343, 0.0524], ["N", 0.0, 0.5, 0.0654], ["N", 0.1667, 0.8333, 0.0654], ["N", 0.0, 0.0, 0.0654], ["N", 0.1667, 0.3333, 0.0654], ["N", 0.3333, 0.6667, 0.0654], ["N", 0.3333, 0.1667, 0.0654], ["N", 0.5, 0.5, 0.0654], ["N", 0.6667, 0.8333, 0.0654], ["N", 0.5, 0.0, 0.0654], ["N", 0.6667, 0.3333, 0.0654], ["N", 0.8333, 0.6667, 0.0654], ["N", 0.8333, 0.1667, 0.0654], ["Ga", 0.0, 0.5, 0.105], ["Ga", 0.1667, 0.8333, 0.105], ["Ga", 0.0, 0.0, 0.105], ["Ga", 0.1667, 0.3333, 0.105], ["Ga", 0.3333, 0.6667, 0.105], ["Ga", 0.3333, 0.1667, 0.105], ["Ga", 0.5, 0.5, 0.105], ["Ga", 0.6667, 0.8333, 0.105], ["Ga", 0.5, 0.0, 0.105], ["Ga", 0.6667, 0.3333, 0.105], ["Ga", 0.8333, 0.6667, 0.105], ["Ga", 0.8333, 0.1667, 0.105], ["N", 0.1667, 0.6667, 0.118], ["N", 0.3333, 1.0, 0.118], ["N", 0.1667, 0.1667, 0.118], ["N", 0.3333, 0.5, 0.118], ["N", 0.5, 0.8333, 0.118], ["N", 0.5, 0.3333, 0.118], ["N", 0.6667, 0.6667, 0.118], ["N", 0.8333, 1.0, 0.118], ["N", 0.6667, 0.1667, 0.118], ["N", 0.8333, 0.5, 0.118], ["N", 0.0, 0.8333, 0.118], ["N", 1.0, 0.3333, 0.118], ["Ga", 0.1667, 0.6667, 0.1575], ["Ga", 0.3333, 1.0, 0.1575], ["Ga", 0.1667, 0.1667, 0.1575], ["Ga", 0.3333, 0.5, 0.1575], ["Ga", 0.5, 0.8333, 0.1575], ["Ga", 0.5, 0.3333, 0.1575], ["Ga", 0.6667, 0.6667, 0.1575], ["Ga", 0.8333, 1.0, 0.1575], ["Ga", 0.6667, 0.1667, 0.1575], ["Ga", 0.8333, 0.5, 0.1575], ["Ga", 0.0, 0.8333, 0.1575], ["Ga", 1.0, 0.3333, 0.1575], ["N", 0.0, 0.5, 0.1705], ["N", 0.1667, 0.8333, 0.1705], ["N", 0.0, 0.0, 0.1705], ["N", 0.1667, 0.3333, 0.1705], ["N", 0.3333, 0.6667, 0.1705], ["N", 0.3333, 0.1667, 0.1705], ["N", 0.5, 0.5, 0.1705], ["N", 0.6667, 0.8333, 0.1705], ["N", 0.5, 0.0, 0.1705], ["N", 0.6667, 0.3333, 0.1705], ["N", 0.8333, 0.6667, 0.1705], ["N", 0.8333, 0.1667, 0.1705], ["Ga", 0.0, 0.5, 0.21], ["Ga", 0.1667, 0.8333, 0.21], ["Ga", 0.0, 0.0, 0.21], ["Ga", 0.1667, 0.3333, 0.21], ["Ga", 0.3333, 0.6667, 0.21], ["Ga", 0.3333, 0.1667, 0.21], ["Ga", 0.5, 0.5, 0.21], ["Ga", 0.6667, 0.8333, 0.21], ["Ga", 0.5, 0.0, 0.21], ["Ga", 0.6667, 0.3333, 0.21], ["Ga", 0.8333, 0.6667, 0.21], ["Ga", 0.8333, 0.1667, 0.21], ["N", 0.1667, 0.6667, 0.223], ["N", 0.3333, 1.0, 0.223], ["N", 0.1667, 0.1667, 0.223], ["N", 0.3333, 0.5, 0.223], ["N", 0.5, 0.8333, 0.223], ["N", 0.5, 0.3333, 0.223], ["N", 0.6667, 0.6667, 0.223], ["N", 0.8333, 1.0, 0.223], ["N", 0.6667, 0.1667, 0.223], ["N", 0.8333, 0.5, 0.223], ["N", 0.0, 0.8333, 0.223], ["N", 1.0, 0.3333, 0.223], ["H", 0.3333, 1.0, 0.2436], ["H", 0.1667, 0.1667, 0.2436], ["H", 0.3333, 0.5, 0.2436], ["H", 0.5, 0.8333, 0.2436], ["H", 0.6667, 0.6667, 0.2436], ["H", 0.6667, 0.1667, 0.2436], ["H", 0.8333, 0.5, 0.2436], ["H", 0.0, 0.8333, 0.2436], ["H", 1.0, 0.3333, 0.2436], ["O", 0.161, 0.5326, 0.7185], ["B", 0.7489, 0.642, 0.7586], ["Si", 0.1494, 0.3345, 0.8987], ["O", 0.5107, 0.9417, 0.9647], ["Si", 0.1147, 0.9294, 0.9392], ["Si", 0.8195, 0.4641, 0.9018], ["Si", 0.3651, 0.3381, 0.8625], ["O", 0.6302, 0.8525, 0.7544], ["N", 0.522, 0.4925, 0.8676], ["N", 0.2734, 0.2954, 0.6514], ["N", 0.6821, 0.3317, 0.9612], ["N", 0.1075, 0.8007, 0.9587], ["Si", 0.0695, 0.5301, 0.7437], ["O", 0.3176, 0.4678, 0.6934], ["O", 0.0046, 0.138, 0.6782], ["O", 0.6838, 0.594, 0.6971], ["Si", 0.8316, 0.5982, 0.6342], ["O", 0.2508, 0.8809, 0.6932], ["Si", 0.8723, 0.7459, 0.9056], ["O", 0.3045, 0.1853, 0.6027], ["O", 0.8478, 0.0057, 0.7892], ["Si", 0.9757, 0.1594, 0.7969], ["Si", 0.8267, 0.2687, 0.7648], ["Si", 0.4648, 0.6286, 0.6167], ["N", 0.7359, 0.5961, 0.8336], ["O", 0.8558, 0.4984, 0.87], ["Si", 0.76, 0.2986, 0.6295], ["Si", 0.2933, 0.4529, 0.6617], ["Si", 0.8239, 0.7381, 0.6857], ["Si", 0.1585, 0.7348, 0.8162], ["O", 0.2252, 0.0256, 0.8551], ["N", 0.0726, 0.5334, 0.6073], ["O", 0.1765, 0.2308, 0.9184], ["O", 0.4244, 0.0059, 0.88], ["O", 0.0134, 0.6847, 0.8319], ["O", 0.0468, 0.2005, 0.8274], ["Si", 0.8798, 0.6341, 0.8511], ["O", 0.8805, 0.7575, 0.7596], ["O", 0.4286, 0.4854, 0.9179], ["O", 0.3768, 0.7337, 0.6946], ["O", 0.905, 0.7579, 0.8737], ["O", 0.7012, 0.1129, 0.885], ["Si", 0.2037, 0.2795, 0.813], ["Si", 0.3113, 0.059, 0.8829], ["O", 0.038, 0.6543, 0.7404], ["O", 0.7277, 0.0541, 0.6746], ["N", 0.1597, 0.9345, 0.742], ["N", 0.6904, 0.836, 0.956], ["O", 0.4837, 0.9597, 0.6653], ["Si", 0.2113, 0.694, 0.6176], ["O", 0.9912, 0.2571, 0.8879], ["N", 0.4337, 0.4699, 0.6051], ["Si", 0.5696, 0.5126, 0.9023], ["Si", 0.8456, 0.0113, 0.6704], ["B", 0.6201, 0.062, 0.663], ["O", 0.4243, 0.6813, 0.7861], ["O", 0.8096, 0.4493, 0.644], ["O", 0.6911, 0.2945, 0.6012], ["O", 0.9573, 0.047, 0.9674], ["O", 0.1995, 0.6153, 0.8183], ["Si", 0.6421, 0.4653, 0.7173], ["Si", 0.5571, 0.122, 0.7891], ["O", 0.8564, 0.9812, 0.6385], ["Si", 0.3391, 0.8287, 0.6752], ["O", 0.8239, 0.6674, 0.9642], ["Si", 0.7154, 0.9912, 0.7715], ["N", 0.9207, 0.6269, 0.9173], ["O", 0.0908, 0.0235, 0.643], ["N", 0.8661, 0.7203, 0.6548], ["O", 0.2853, 0.8688, 0.8304], ["B", 0.6261, 0.5451, 0.8485], ["O", 0.6428, 0.3207, 0.708], ["O", 0.7966, 0.8702, 0.6879], ["O", 0.7335, 0.5282, 0.7445], ["O", 0.4182, 0.1128, 0.7185], ["O", 0.2439, 0.3676, 0.8722], ["O", 0.6876, 0.2653, 0.7772], ["O", 0.1955, 0.4738, 0.917], ["Si", 0.2649, 0.568, 0.7943], ["O", 0.2483, 0.7362, 0.6492], ["O", 0.6071, 0.7557, 0.6054], ["O", 0.1311, 0.2049, 0.7836], ["O", 0.1472, 0.4435, 0.6513], ["N", 0.969, 0.5079, 0.9634], ["O", 0.8974, 0.2761, 0.6254], ["O", 0.532, 0.8898, 0.9142], ["Si", 0.8633, 0.9709, 0.9421], ["O", 0.9226, 0.2696, 0.79], ["Si", 0.3238, 0.5095, 0.9383], ["O", 0.2568, 0.4048, 0.9636], ["O", 0.3451, 0.6731, 0.6046], ["O", 0.4235, 0.595, 0.6484], ["Si", 0.1451, 0.1377, 0.6671], ["O", 0.9661, 0.9377, 0.602], ["O", 0.2043, 0.8175, 0.6024], ["O", 0.4274, 0.6143, 0.7361], ["N", 0.2321, 0.0192, 0.9135], ["O", 0.1625, 0.7837, 0.7847], ["O", 0.8333, 0.0682, 0.9223], ["O", 0.5454, 0.133, 0.9235], ["B", 0.5025, 0.2523, 0.7164], ["Si", 0.9645, 0.6451, 0.9504], ["Si", 0.0623, 0.3922, 0.6231], ["O", 0.1477, 0.3199, 0.6056], ["O", 0.2048, 0.0927, 0.6927], ["Si", 0.5501, 0.0328, 0.9003], ["O", 0.4251, 0.268, 0.9423], ["O", 0.7731, 0.1189, 0.75], ["O", 0.3234, 0.2761, 0.8321], ["O", 0.4727, 0.3573, 0.7232], ["Si", 0.8433, 0.1938, 0.9031], ["N", 0.9487, 0.8904, 0.9265], ["O", 0.6114, 0.0111, 0.7925], ["Si", 0.5764, 0.2848, 0.9341], ["O", 0.1588, 0.5295, 0.7695], ["O", 0.4008, 0.6754, 0.9486], ["N", 0.6432, 0.4091, 0.9089], ["O", 0.279, 0.4431, 0.8072], ["O", 0.8182, 0.61, 0.6029], ["O", 0.646, 0.1763, 0.6481], ["N", 0.4418, 0.1291, 0.8102], ["Si", 0.2694, 0.1709, 0.9312], ["Si", 0.2863, 0.0148, 0.8257], ["Si", 0.3015, 0.3118, 0.6169], ["Si", 0.323, 0.5916, 0.7115], ["Si", 0.53, 0.8387, 0.9451], ["O", 0.1939, 0.0744, 0.9587], ["O", 0.6304, 0.6336, 0.7695], ["O", 0.3836, 0.2315, 0.8828], ["Si", 0.2209, 0.948, 0.7746], ["O", 0.5536, 0.5512, 0.9642], ["O", 0.8556, 0.2227, 0.9653], ["N", 0.6964, 0.6733, 0.9144], ["Si", 0.2542, 0.0053, 0.7116], ["N", 0.8445, 0.3376, 0.9174], ["O", 0.9491, 0.7769, 0.7075], ["O", 0.9169, 0.392, 0.7445], ["B", 0.9691, 0.9758, 0.6279], ["Si", 0.6869, 0.6741, 0.9496], ["Si", 0.0021, 0.7772, 0.7375], ["O", 0.1716, 0.9974, 0.8026], ["Si", 0.5261, 0.6908, 0.7616], ["Si", 0.8402, 0.3466, 0.9524], ["N", 0.3958, 0.0678, 0.7771]]}, "definitions": "The barrier for holes is the channel's valence edge less the insulator's, and that for electrons is the insulator's conduction edge less the channel's. By our own rule, the glass's valence edge passes over one filled level for every 20 anions, which in oxides usually puts it 0.2 to 0.7 eV under the highest, and with nitrogen can put it further. Its conduction edge passes over up to as many empty levels that are spread over fewer than ten atoms.", "notes_on_the_results": {"why_null": "Most of this design's stacks have no gap, so charge can cross their interfaces and pin the line-up. The mean barriers are left null, as are those of each stack with no gap."}, "run_times": ["r²SCAN and HSE06 on the channel's crystal (4 atoms): 11 s on 16 vCPUs (Intel Xeon).", "melt, quench and vibrations of the glass with PET-MAD, 6 runs (119 atoms): 2,211 to 2,917 s each on 4 vCPUs (AMD EPYC).", "r²SCAN relaxation of the glass in the DFT code, 6 runs (119 atoms): 170 to 788 s each on 16 vCPUs (Intel Xeon).", "levels of the glass in the DFT code, once with HSE06 and twice with dielectric-dependent PBE0, 6 runs (119 atoms): 222 to 330 s each on 16 vCPUs (AMD EPYC, Intel Xeon).", "melt and quench of the insulator on the channel with PET-MAD, 10 runs (312 atoms): 1,081 to 2,598 s each on 16 vCPUs (AMD EPYC, Intel Xeon).", "r²SCAN relaxation of the stack in the DFT code, 10 runs (402 atoms): 479 to 1,534 s each on 16 vCPUs (AMD EPYC, Intel Xeon)."]}